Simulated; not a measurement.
{"formula": "La2Pd3As", "space_group": "Fmmm", "property": "relaxed structure and formation energy", "method": {"name": "r²SCAN", "program": "dft", "known_error": "On alloys and other crystals with few anions or none in our tests, it missed measured formation enthalpies by 0.05 eV per atom and volumes by 1.5% on average. Its competing phases and elements may have used any of our builds. Put on one zero, their energies agreed within 0.13 meV per atom in nine of ten, but about one magnetic run in fifty ended in another state."}, "notes": ["A learned potential took the relaxation's first steps, and DFT finished it. No distortion of lower symmetry was looked for, except any that an order of spins or orbitals brings, so the crystal may be unstable against one.", "The hull is built from a list of measured and predicted phases of these elements, in the same method. Most of those were relaxed by a learned potential and then loosely by DFT, which in a few left the potential's cell as it was.", "In our tests the cohesive energies of 22 transition metals missed by 0.4 eV per atom on average, and a compound carries its elements' errors in proportion.", "The states at the Fermi level are averaged over about 0.1 eV.", "A label such as La1 counts that element's sites, in the structure's order.", "The formation energy is relative to double hcp La, fcc Pd (ferromagnetic in r²SCAN, unlike the real metal; the moments lower that metal by about 10 meV per Pd atom) and black As (not its usual form).", "Our list of phases has no other structure of this formula, so none was compared."], "structure": {"cell": {"a": 7.868, "b": 8.828, "c": 15.636}, "sites": [["La", "8f", 0.25, 0.25, 0.25], ["La", "8g", 0.2477, 0, 0], ["Pd", "8i", 0, 0, 0.1746], ["Pd", "16m", 0, 0.2435, 0.4149], ["As", "8i", 0, 0, 0.3343]], "relaxed_in": "r²SCAN", "before_relaxation": {"source": "a calculated one from the Alexandria database", "space_group": "Fmmm", "cell": {"a": 7.854, "b": 8.904, "c": 15.705}, "sites": [["La", "8f", 0.25, 0.25, 0.25], ["La", "8g", 0.2475, 0, 0], ["Pd", "8i", 0, 0, 0.1743], ["Pd", "16m", 0, 0.2429, 0.4146], ["As", "8i", 0, 0, 0.3342]]}}, "values": {"formation_energy_eV_per_atom": -1.034, "energy_above_hull_meV_per_atom": 126, "cohesive_energy_eV_per_atom": 4.87, "band_gap_eV": 0.0, "states_at_fermi_level_per_eV_per_atom": 0.32, "unenhanced_sommerfeld_coefficient_mJ_per_K2_per_mol_of_atoms": 0.75, "density_g_per_cm3": 8.22, "volume_Å3_per_atom": 22.63, "magnetic_order": "none", "dimensions_of_bonding": 3, "is_polar": false, "nearest_neighbours_Å": {"Pd–As": 2.49, "La–Pd": 3.18}, "neighbours": {"La1": "8 Pd (4 at 3.18 and 4 at 3.24 Å), 4 As at 3.24 Å and 2 La at 3.93 Å", "La2": "10 Pd (4 at 3.21, 4 at 3.27 and 2 at 3.35 Å), 2 As at 3.26 Å and 2 La at 3.90 and 3.97 Å", "Pd1": "1 As at 2.50 Å, 2 Pd at 2.66 Å and 6 La (4 at 3.18 and 2 at 3.35 Å)", "Pd2": "1 As at 2.49 Å, 2 Pd at 2.66 Å and 6 La (2 at 3.21, 2 at 3.24 and 2 at 3.27 Å)", "As": "3 Pd (2 at 2.49 and 1 at 2.50 Å) and 6 La (4 at 3.24 and 2 at 3.26 Å)"}, "lowest_mixture_of_other_formulas": [{"formula": "LaPd3", "space_group": "Pm-3m", "share_of_atoms": 0.667, "formation_energy_eV_per_atom": -0.82, "structure_is_from": "the Materials Project"}, {"formula": "LaAs", "space_group": "Fm-3m", "share_of_atoms": 0.333, "formation_energy_eV_per_atom": -1.838, "structure_is_from": "the Materials Project"}], "energy_above_that_mixture_meV_per_atom": 126}, "notes_on_the_results": {"notes": ["Through its 4 As, La1 shares edges with 4 La, and corners with 12 La (La–As–La 87 to 134°). Through its 2 As, La2 shares an edge with 1 La, and corners with 8 La (La–As–La 87 to 134°). That count leaves out Pd.", "No lower state came from starting with parallel spins."]}, "run_times": {"relaxation_and_ground_state": ["The learned potential PET-MAD, first guess at the structure, which DFT may not use (12 atoms): 13 s on 4 vCPUs (AMD EPYC).", "r²SCAN single point, 4 runs (12 atoms): from 19 s (36 k-points, spin-polarised) to 39 s (128 k-points, spin-polarised, light settings) on 4 vCPUs (Intel Xeon), summing to 1.7 min.", "r²SCAN single point (12 atoms, 400 k-points): 20 s on 16 vCPUs (Intel Xeon).", "r²SCAN relaxation (12 atoms, 189 k-points, 6 steps): 19 s on 16 vCPUs (Intel Xeon).", "r²SCAN single point with band energies, 4 runs (12 atoms, 189 k-points): from 11 s (bands at 30 k-points) to 68 s (bands at 506 k-points) on 16 vCPUs (Intel Xeon), summing to 2.0 min.", "Together these used 50 vCPU-minutes."]}}